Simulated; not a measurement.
{"formula": "NiCu", "space_group": "R-3m", "property": "phonon-limited electrical resistivity", "method": {"name": "Harmonic phonons and their coupling to each spin's electrons by linear response in PBEsol, without spin–orbit coupling, and then the Boltzmann equation with the spins held in the ground state's order, whose result our own script scales to the converged plasma energies", "program": "dft", "known_error": "It leaves out magnons and disorder of the spins, and in our tests it gave 0.24 to 0.79 times the measured resistivities of seven magnets that are ordered at 300 K, and Fe's current a polarisation of 21%, against 77% measured in a film (arXiv:2412.20531)."}, "notes": ["Its metals are perfectly ordered here, and a real alloy of them may not be. The resistivity is the ordered model's. Scattering by disorder is left out, and can far outweigh the phonons', so the disordered alloy's may be many times higher.", "The mesh of phonons stands for a supercell 12 Å wide.", "Magnons and disorder of the spins are left out. They add to the resistivity and mix the two spins' currents, the more so the nearer the ordering temperature is, which isn't calculated here.", "A magnet's phonons are interpolated plainly, with no correction from the mesh for the Fermi surface, which can put λ a fifth or more off.", "These numbers are for spins that are held in order, which can itself make directions differ. If the real crystal orders only below 300 K, or not at all, then at 300 K its current isn't polarised, and any disordered moments may scatter more than the phonons do.", "It's in PBEsol since we don't run r²SCAN's linear response on magnets.", "The remaining notes are on the crystal's structure and ground state.", "r²SCAN can give a metal moments that are too large, or that the real one lacks, and can choose the wrong order."], "caution": "Some of these results are doubtful; see the notes after them.", "values": {"resistivity_300K_microohm_cm": 11, "resistivity_by_axis_300K_microohm_cm": {"a": 8.7, "c": 19}, "current_weighted_mean_free_path_300K_nm": null, "size_of_the_currents_spin_polarisation_percent": 0, "carriers_by_spin": {"each": {"plasma_energy_eV": 3.3, "states_at_fermi_level_per_eV_per_atom": 0.86, "electron_phonon_coupling_lambda": 0.35, "transport_electron_phonon_coupling": 0.32}}}, "structure": {"cell": {"a": 2.488, "c": 24.491}, "sites": [["Ni", "6c", 0, 0, 0.1265], ["Cu", "6c", 0, 0, 0.376]], "relaxed_in": "r²SCAN", "starting_structure": "a calculated one from the Alexandria database"}, "ground_state": {"method": "r²SCAN", "program": "dft", "energy_above_hull_meV_per_atom": 30, "magnetic_order": "antiferromagnetic", "kind_of_order_is_decided_in_this_method": false}, "notes_on_the_results": {"notes": ["The values aren't for the structure given, but for the one to which it relaxes again in PBEsol, where its volume is 1.4% smaller. The moments within its atoms' spheres are 39% below the ground state's.", "The resistivity that is given without an axis is the inverse of the conductivity's mean over directions, any mean free path is a mean too, and each plasma energy a root mean square. The mean free path, weighted by the current, comes out at 12.1 nm, far over the 3.14 that λ_tr and the carriers' speeds give, so it isn't among the values. A few carriers with next to nowhere to scatter to probably swamp its mean, and may make the resistivity too low.", "The two spins conduct alike along every direction, so the current isn't polarised.", "Any mean free path isn't scaled to the converged plasma energies, and its convergence wasn't checked. With an eighth of the points on the mesh for the Fermi surface, the resistivity differs by up to 5%. For any spin that carries much of the current, the full mesh's density of states is within 3% of the converged one. The phonons' own mesh wasn't refined. The phonons were calculated directly at none of the wavevectors that would double the magnetic cell, so an instability there could be missed.", "The remaining notes are on the crystal's structure and ground state.", "The magnetic order is undecided, since the lowest states are too close to rank with confidence."]}, "run_times": {"this_property": ["PBEsol single point, 2 runs (8 atoms, spin-polarised): 7 s (121 k-points) and 18 s (1,024 k-points) on 4 vCPUs (AMD EPYC).", "PBEsol relaxation (8 atoms, 512 k-points, spin-polarised, 6 steps): 9 s on 16 vCPUs (AMD EPYC).", "PBEsol DFPT electron–phonon coupling with its ground state and Boltzmann resistivity (8 atoms, 675 k-points, 25-point q-mesh, 12,800-point fine k- and q-mesh, spin-polarised): 5.5 h on 60 vCPUs (Intel Xeon).", "Together these used 328 vCPU-hours."]}}